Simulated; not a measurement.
{"formula": "Sr3Ag2Sn4", "space_group": "C2/m", "property": "relaxed structure and formation energy", "method": {"name": "r²SCAN", "program": "dft", "known_error": "On alloys and other crystals with few anions or none in our tests, it missed measured formation enthalpies by 0.05 eV per atom and volumes by 1.5% on average. Its competing phases and elements may have used any of our builds. Put on one zero, their energies agreed within 0.13 meV per atom in nine of ten, but about one magnetic run in fifty ended in another state."}, "notes": ["A learned potential took the relaxation's first steps, and DFT finished it. No distortion of lower symmetry was looked for, except any that an order of spins or orbitals brings, so the crystal may be unstable against one.", "The values with spin–orbit coupling rest on a further run, with no atom moved. All the others leave it out.", "The hull is built from a list of measured and predicted phases of these elements, in the same method. Most of those were relaxed by a learned potential and then loosely by DFT, which in a few left the potential's cell as it was.", "In our tests the cohesive energies of 22 transition metals missed by 0.4 eV per atom on average, and a compound carries its elements' errors in proportion.", "The states at the Fermi level are averaged over about 0.1 eV.", "A label such as Sr1 counts that element's sites, in the structure's order.", "The formation energy is relative to fcc Sr (ferromagnetic in r²SCAN, unlike the real metal; the moments lower that metal by about 8 meV per Sr atom), fcc Ag and grey Sn.", "r²SCAN puts grey tin, the reference for Sn, about 0.1 eV per atom too far below white tin, the metal (against the real difference in Mehl et al., arXiv:2010.07168). So a metal's formation energy can be about 0.1 eV too high for each Sn atom, as our fit to measured intermetallics also finds, with a wide scatter. That changes its energy above the hull only where elemental Sn is a competing phase."], "values": {"formation_energy_eV_per_atom": -0.562, "energy_above_hull_meV_per_atom": 25, "cohesive_energy_eV_per_atom": 3.25, "band_gap_eV": 0.0, "states_at_fermi_level_per_eV_per_atom": 0.54, "unenhanced_sommerfeld_coefficient_mJ_per_K2_per_mol_of_atoms": 1.28, "density_g_per_cm3": 5.78, "volume_Å3_per_atom": 30.45, "magnetic_order": "none", "formation_energy_with_spin_orbit_eV_per_atom": -0.564, "band_gap_with_spin_orbit_eV": 0.0, "states_at_fermi_level_with_spin_orbit_per_eV_per_atom": 0.54, "dimensions_of_bonding": 3, "is_polar": false, "nearest_neighbours_Å": {"Ag–Sn": 2.69, "Sr–Ag": 3.52, "Sr–Sn": 3.53}, "neighbours": {"Sr1": "8 Sn (4 at 3.53, 2 at 3.59 and 2 at 3.73 Å) and 4 Ag at 3.63 Å", "Sr2": "4 Ag (1 at 3.52, 1 at 3.54 and 2 at 3.64 Å) and 8 Sn at 3.58 to 3.69 Å", "Ag": "3 Sn (2 at 2.69 and 1 at 2.70 Å) and 6 Sr at 3.52 to 3.64 Å", "Sn1": "2 Ag at 2.69 Å, 1 Sn at 2.81 Å and 6 Sr (2 at 3.58, 1 at 3.59 and 3 at 3.60 Å)", "Sn2": "1 Ag at 2.70 Å, 2 Sn at 2.87 Å and 6 Sr at 3.53 to 3.73 Å"}, "lowest_mixture_of_other_formulas": [{"formula": "SrAgSn", "space_group": "Imm2", "share_of_atoms": 0.667, "formation_energy_eV_per_atom": -0.578, "structure_is_by_analogy": true}, {"formula": "SrSn2", "space_group": "P6_3mc", "share_of_atoms": 0.333, "formation_energy_eV_per_atom": -0.604, "structure_is_by_analogy": true}], "energy_above_that_mixture_meV_per_atom": 25}, "structure": {"cell": {"a": 12.468, "b": 4.741, "c": 9.479, "beta": 102.03}, "sites": [["Sr", "2a", 0, 0, 0], ["Sr", "4i", 0.3354, 0, 0.3359], ["Ag", "4i", 0.3912, 0, 0.716], ["Sn", "4i", 0.0574, 0, 0.3871], ["Sn", "4i", 0.2861, 0, 0.9382]], "relaxed_in": "r²SCAN", "before_relaxation": {"source": "a calculated one from the Alexandria database", "space_group": "C2/m", "cell": {"a": 12.343, "b": 4.848, "c": 9.454, "beta": 105.39}, "sites": [["Sr", "2a", 0, 0, 0], ["Sr", "4i", 0.3323, 0, 0.3355], ["Ag", "4i", 0.3938, 0, 0.7207], ["Sn", "4i", 0.0643, 0, 0.3962], ["Sn", "4i", 0.3038, 0, 0.9622]]}}, "notes_on_the_results": {"notes": ["Without a learned potential's first steps, DFT ends in a similar structure, which isn't clearly lower.", "Another structure of this formula, one from Alexandria in space group C2/m too, lies 5 meV per atom below the crystal, which counts as a tie, and its volume is about 4% smaller.", "No moments survive from a start with parallel spins."]}, "run_times": {"relaxation_and_ground_state": ["The learned potential PET-MAD, first guess at the structure, which DFT may not use (9 atoms): 15 s on 4 vCPUs (Intel Xeon).", "r²SCAN single point, 4 runs (9 atoms): from 9 s (120 k-points, light settings) to 18 s (36 k-points, spin-polarised) on 4 vCPUs, summing to 58 s.", "r²SCAN single point, 10 runs: from 6 s (9 atoms, 120 k-points, spin-polarised, light settings) to 18 s (18 atoms, 60 k-points, spin-polarised, light settings) on 16 vCPUs, summing to 1.9 min.", "r²SCAN relaxation, 4 runs (9 atoms): from 13 s (162 k-points, 6 steps) to 22 s (162 k-points, 10 steps) on 16 vCPUs, summing to 66 s.", "r²SCAN single point with band energies (9 atoms, 200 k-points, bands at 234 k-points): 28 s on 16 vCPUs (Intel Xeon).", "r²SCAN single point with density of states (9 atoms, 81 k-points, 648-point k-mesh for the density of states): 6 s on 16 vCPUs (AMD EPYC).", "r²SCAN+SOC single point with density of states (9 atoms, 81 k-points, 648-point k-mesh for the density of states): 33 s on 16 vCPUs (AMD EPYC).", "Together these used 71 vCPU-minutes."]}}